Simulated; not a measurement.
{"formula": "Tl3InF6", "space_group": "Fm-3m", "property": "relaxed structure and formation energy", "method": {"name": "r²SCAN", "program": "our DFT code", "known_error": "On oxides and halides in our tests, it missed measured formation enthalpies by 0.07 eV per atom and volumes by 1% on average. Its competing phases and elements may have used any of our builds. Put on one zero, their energies agreed within 0.13 meV per atom in nine of ten, but about one magnetic run in fifty ended in another state."}, "notes": ["The values with spin–orbit coupling rest on a further run, with no atom moved. All the others leave it out. In our tests on six compounds, our DFT code and VASP differed by 0.01 eV per atom on average in the coupling's effect on the formation energy.", "The hull is built from a list of measured and predicted phases of these elements, in the same method. Most of those were relaxed by a learned potential and then loosely by DFT, which in a few left the potential's cell as it was.", "Without spin–orbit coupling, which lowers free atoms of Tl, Pb, Bi and Po, the cohesive energy is too high.", "A label such as Tl1 counts that element's sites, in the structure's order.", "The formation energy is relative to hcp Tl, tetragonal In and F₂ molecules.", "Without spin–orbit coupling, the gap in r²SCAN of a halide of Tl or Pb is typically about 10% too narrow.", "With spin–orbit coupling a gap in r²SCAN is usually too narrow, so it needn't be nearer the real one than the gap without."], "caution": "Some of these results are doubtful; see the notes after them.", "structure": {"cell": {"a": 9.303}, "sites": [["Tl", "4a", 0, 0, 0], ["Tl", "8c", 0.25, 0.25, 0.25], ["In", "4b", 0.5, 0.5, 0.5], ["F", "24e", 0.2776, 0, 0]], "relaxed_in": "r²SCAN", "before_relaxation": {"source": "a calculated one from the Materials Cloud three-dimensional crystals database, as copied in the data set Massive Atomic Diversity", "space_group": "Fm-3m", "cell": {"a": 9.275}, "sites": [["Tl", "4a", 0, 0, 0], ["Tl", "8c", 0.25, 0.25, 0.25], ["In", "4b", 0.5, 0.5, 0.5], ["F", "24e", 0.276, 0, 0]]}}, "values": {"formation_energy_eV_per_atom": -2.246, "energy_above_hull_meV_per_atom": 54, "cohesive_energy_eV_per_atom": 3.64, "band_gap_eV": 2.99, "gap_is_direct": false, "least_direct_gap_eV": 3.01, "density_g_per_cm3": 6.95, "volume_Å3_per_atom": 20.13, "magnetic_order": "none", "formation_energy_with_spin_orbit_eV_per_atom": -2.184, "band_gap_with_spin_orbit_eV": 2.74, "least_direct_gap_with_spin_orbit_eV": 2.76, "dimensions_of_bonding": 3, "is_polar": false, "nearest_neighbours_Å": {"In–F": 2.07, "Tl–F": 2.58}, "neighbours": {"Tl1": "6 F at 2.58 Å [TlF₆ octahedron]", "Tl2": "12 F at 3.30 Å [TlF₁₂ cuboctahedron]", "In": "6 F at 2.07 Å [InF₆ octahedron]", "F": "1 In at 2.07 Å and 5 Tl (1 at 2.58 and 4 at 3.30 Å)"}, "lowest_mixture_of_other_formulas": [{"formula": "Tl2InF5", "space_group": "C2/c", "share_of_atoms": 0.8, "formation_energy_eV_per_atom": -2.404, "structure_is_by_analogy": true}, {"formula": "TlF", "space_group": "Pbcm", "share_of_atoms": 0.2, "formation_energy_eV_per_atom": -1.882, "structure_is_from": "the Materials Project"}], "energy_above_that_mixture_meV_per_atom": 54}, "notes_on_the_results": {"notes": ["A learned potential took the relaxation's first steps, and DFT finished it. Its relaxation looked for no distortion of lower symmetry, except any that an order of spins or orbitals brings. A separate calculation of its harmonic phonons, in the same method, gave an imaginary mode. That may mean that the crystal would distort at 0 K. These values are for the structure as given.", "Through its 6 F, Tl1 shares faces with 8 Tl, and corners with 6 In. Through its 12 F, Tl2 shares faces with 10 Tl and 4 In, and corners with 12 Tl. Through its 6 F, In shares faces with 8 Tl, and corners with 6 Tl.", "Another structure of this formula, one from Alexandria in space group P2_1/c, lies 54 meV per atom below the crystal. That structure has a formation energy of −2.300 eV per atom and 19.6 Å³ per atom, and is listed with 20 atoms in its primitive cell. On its own mesh of k-points, that structure's gap is 4.2 eV in r²SCAN.", "The relaxed crystal is itself among the listed phases, one built by analogy with a form of Tl₃GaF₆.", "No moments survive from a start with parallel spins.", "The band gap is indirect, from X to W. The least direct gap lies at W."]}, "run_times": {"relaxation_and_ground_state": ["Our DFT code, r²SCAN single point, 2 runs (10 atoms): 6 s (3×3×3 k-mesh) and 11 s (4×4×4 k-mesh, spin-polarised) on 4 vCPUs (AMD EPYC).", "Our DFT code, r²SCAN relaxation, 2 runs (10 atoms): 9 s (4×4×4 k-mesh, 5 steps) and 11 s (6×6×6 k-mesh, 2 steps) on 4 vCPUs (AMD EPYC).", "Our DFT code, r²SCAN single point with band energies, 2 runs (10 atoms, 4×4×4 k-mesh): 7 s (bands at 24 k-points) and 11 s (bands at 33 k-points) on 4 vCPUs (AMD EPYC).", "Our DFT code, r²SCAN+SOC single point with band energies (10 atoms, 3×3×3 k-mesh, bands at 9 k-points): 10 s on 4 vCPUs (AMD EPYC).", "Our DFT code, r²SCAN+SOC single point with band energies (10 atoms, 3×3×3 k-mesh, with a search for the band edges over many further k-points): 8 s on 16 vCPUs (AMD EPYC).", "Together these used 6.5 vCPU-minutes."]}}